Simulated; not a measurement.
{"formula": "InAlO3", "space_group": "P6_3/mmc", "property": "effective masses", "method": {"name": "r²SCAN without spin–orbit coupling or phonons, as the bare bands' conductivity masses, averaged over each edge's carriers at 300 K", "program": "The DFT code and BoltzTraP2 26.3.1", "known_error": "In our tests against HSE06 with spin–orbit coupling, r²SCAN's mean masses were 8% off for the electrons of 12 semiconductors and 13% off for the holes of nine, which were mostly too light."}, "notes": ["A carrier's mass is the harmonic mean over directions.", "The distance to the next band is the least at one k-point, among the states within 0.1 eV of the edge.", "Coordinates of k are in the reciprocal axes of the conventional cell.", "The remaining notes are on the crystal's structure and ground state.", "The gap in r²SCAN is typically 20 to 30% too narrow, by our tests."], "caution": "The crystal's structure or ground state is in some doubt; see the notes after the results.", "structure": {"cell": {"a": 3.251, "c": 11.873}, "sites": [["In", "2a", 0, 0, 0], ["Al", "2c", "1/3", "2/3", 0.25], ["O", "2b", 0, 0, 0.25], ["O", "4f", "1/3", "2/3", 0.0917]], "relaxed_in": "r²SCAN", "starting_structure": "a calculated one from the Materials Project"}, "values": {"electron_mass_mₑ": 0.3, "electron_masses_by_direction_mₑ": {"in the ab plane": 0.3, "along c": 0.31}, "electron_density_of_states_mass_mₑ": 0.3, "effective_density_of_conduction_states_at_300_K_per_cm3": 4e+18, "conduction_bottom_at": "Γ", "distance_to_the_next_conduction_band_eV": 1.45, "hole_mass_mₑ": 2.0, "hole_masses_by_direction_mₑ": {"in the ab plane": 3.1, "along c": 1.2}, "hole_density_of_states_mass_mₑ": 6.2, "effective_density_of_valence_states_at_300_K_per_cm3": 3.9e+20, "valence_top_at": "near k = (0.25, 0, 0)", "distance_to_the_next_valence_band_eV": 0.12}, "ground_state": {"method": "r²SCAN", "program": "dft", "energy_above_hull_meV_per_atom": 32, "magnetic_order": "none"}, "notes_on_the_results": {"notes": ["The remaining notes are on the crystal's structure and ground state.", "Learned potentials relaxed some other structures of this formula and put them higher, and DFT didn't calculate them, so one may still be lower."]}, "run_times": {"this_property": ["r²SCAN single point with band energies, 3 runs (10 atoms, 98 k-points): from 4 s (bands at 1 k-point) to 7 s (bands at 90 k-points) on 4 vCPUs (AMD EPYC), summing to 18 s.", "r²SCAN single point with band energies, 4 runs (10 atoms, 98 k-points): from 3 s (bands at 320 k-points) to 8 s (bands at 252 k-points) on 16 vCPUs, summing to 23 s.", "BoltzTraP2, band interpolation and Boltzmann transport (10 atoms, 3 bands, 613 irreducible k-points): 62 s on 4 vCPUs (AMD EPYC).", "Together these used 11 vCPU-minutes."]}}